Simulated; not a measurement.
{"formula": "BaAgScSe3", "space_group": "P2_1/m", "property": "point defect", "of": {"defect": "La on Ba's site"}, "method": {"name": "r²SCAN+rVV10 supercell at one k-point, searched from several starting structures in PBEsol, corrected for its size, and set against HSE06's band edges", "program": "VASP 6.6.1, with our DFT code for the band edges and the permittivity, and pydefect 0.10.1 for the correction"}, "notes": ["Charges from +1 to −1 were calculated, in a supercell of 48 atoms whose images lie 10.5 Å apart. There, at one mean-value k-point, away from Γ, VASP relaxed ten defect structures with PBEsol, and then, with r²SCAN+rVV10, the best at each charge that the defect held. A relaxation stops, often at its first step in the second functional, once it is predicted to gain under 4 meV more in the first or 8 meV in the second, and that gain is counted. One that runs out of steps may have up to 50 meV left. The size correction (after Kumagai and Oba) uses a static permittivity of 13.0 to 18.9 by axis.", "Only the nearest neighbours are listed, so longer bonds may be left out.", "The remaining notes are on the crystal's structure and ground state.", "r²SCAN+rVV10 puts Cu's and Ag's filled d levels too high, so such a compound's gap is typically 0.6 to 1.1 eV too narrow, and can close."], "caution": "Some of these results are doubtful; see the notes after them.", "structure": {"cell": {"a": 8.223, "b": 4.133, "c": 9.457, "beta": 107.6}, "sites": [["Ag", "2e", 0.0871, 0.25, 0.0933], ["Ba", "2e", 0.2249, 0.25, 0.7607], ["Sc", "2e", 0.6813, 0.25, 0.6533], ["Se", "2e", 0.1038, 0.25, 0.3732], ["Se", "2e", 0.544, 0.25, 0.3568], ["Se", "2e", 0.7278, 0.25, 0.9533]], "relaxed_in": "r²SCAN+rVV10", "starting_structure": "a calculated one from the Alexandria database"}, "values": {"host_band_gap_eV": 1.41, "stable_charges": [1, 0], "transition_levels": [{"charges": "+1/0", "above_valence_band_eV": 1.39, "below_conduction_band_eV": 0.03, "kind": "shallow donor"}], "formation_energy_with_fermi_level_at_valence_band_top_eV": {"+1": 0.24, "0": 1.62}, "formation_energy_with_fermi_level_in_mid_gap_eV": 0.94, "growth_for_these_energies": {"favours_the_defect": "most", "chemical_potentials_from_elements_at_0_K_eV": {"La": -5.63, "Ba": -4.52}, "in_equilibrium_with": ["elemental Ag", "solid BaSc₂Se₄ (structure by analogy)", "solid Ba₂LaAg₅Se₆ from OQMD"]}}, "ground_state": {"method": "r²SCAN+rVV10", "program": "our DFT code", "energy_above_hull_meV_per_atom": 0, "magnetic_order": "none"}, "notes_on_the_results": {"notes": ["Aligned by the mean electrostatic potential, HSE06's valence-band top lies 0.29 eV below r²SCAN+rVV10's, and its conduction-band bottom 0.25 eV above r²SCAN+rVV10's, whose gap is 0.87 eV with the supercell's settings. Unless it is said below, a deep level stays put while those edges move, so its depth changes by that edge's shift.", "The level (+1/0) is shallow: no deeper state of its electron was found by a search that began in PBEsol, and a hydrogen-like model with a calculated band mass of 0.52 free-electron masses binds it by roughly 0.026 eV.", "At a charge of +1, it has 7 Se at 3.11 to 3.37 Å and 3 Ag at 3.62 to 3.79 Å, where Ba had 7 Se at 3.22 to 3.49 Å and 3 Ag at 3.65 to 3.86 Å.", "Where La has a partly filled d or f shell, its levels are less sure, since r²SCAN misplaces such a shell. At a charge of −1 the extra electrons spread widely from each of the search's usual starting structures that settled in PBEsol, whose conduction band lies too low. So four distorted starting structures were relaxed again at a k-point where that band lies 0.34 eV higher. None gave a settled structure with those electrons localised in the gap. A DX centre isn't ruled out.", "Another form of this crystal is 4 meV per atom lower, so this one may be unstable to a distortion that this supercell can't hold."], "on_the_method": {"known_error": "Twenty donors' levels were 0.15 eV from measured ones on average, but the seven deeper than 0.1 eV were 0.4 off and the worst 1.4; formation energies were 0.5 eV off for Schottky and Frenkel pairs, nearly all in halides, and a like calculation of neutral oxygen vacancies was 0.8 eV off."}}, "run_times": {"this_property": ["Our DFT code, r²SCAN single point, 2 runs (12 atoms): 12 s (36 k-points) and 22 s (120 k-points) on 4 vCPUs (AMD EPYC).", "Our DFT code, r²SCAN single point with band energies (12 atoms, 80 k-points, bands at 141 k-points): 20 s on 16 vCPUs (AMD EPYC).", "Our DFT code, r²SCAN single point with band energies (12 atoms, 80 k-points, bands at 21 k-points): 25 s on 4 vCPUs (AMD EPYC).", "Our DFT code, HSE06 single point with band energies (12 atoms, 48 k-points, bands at 1 k-point): 3.1 min on 16 vCPUs (AMD EPYC).", "Our DFT code, r²SCAN single point with band energies (12 atoms, 70 k-points, bands at 4 k-points): 17 s on 4 vCPUs (AMD EPYC).", "Our DFT code, r²SCAN DFPT Γ-point phonons, permittivity and Born charges with their ground state (12 atoms, 80 k-points, further k-points of its own for the field's response): 2.4 min on 16 vCPUs (AMD EPYC).", "pydefect, finite-size charge corrections, 9 runs: 2 s each on 4 vCPUs (AMD EPYC), summing to 18 s.", "Its runs, timed or not, include those on the perfect crystal, and any on an element, but not those behind its hull of competing phases."]}}